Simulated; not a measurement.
{"fragment": "Ru(cyclo[C(CHCH3)CHCHCHCHCH])", "formula": "RuC8H9", "face": "Ru(10-11)", "about": "Part of a network of reactions for the thermal atomic layer deposition of Ru on itself. The slab was cut from the crystal at rev-vdW-DF2's lattice (a = 2.711, c = 4.276 Å), and is 6.5 Å thick, with its lowest 50% of atoms held. In rev-vdW-DF2 its surface energy is 10% above that of the lowest face that was tried, (0001). In rev-vdW-DF2's tests of this slab with Cl, CO and an adatom, a finer k-mesh than the energies' moved an energy of adsorption by up to 0.02 eV (1.0%), a wider cell (where the site was the same) by 0.008 eV (0.4%), and more held layers by 0.09 eV (4.8%), where the percentages are of those energies' mean size.", "method": "Plane-wave PAW DFT. rev-vdW-DF2 made the structures and vibrations, from starts that learned potentials proposed, and r²SCAN+rVV10, optB88-vdW and RPBE are single points on those structures. optB88-vdW is close kin to rev-vdW-DF2, so their agreement shows little, and RPBE has no dispersion, so it binds large fragments too weakly. A star marks what is adsorbed. Each fragment is alone in its cell on a clean face, where a film that grows is crowded and rough. Energies are electronic, with no zero-point energy unless they say so. The slab is Ru56, with its lowest 28 atoms held, in a cell of 0.93 nm² by 25 Å, with a dipole correction. Its k-mesh is 2×2 shifted for structures and 3×3 for energies, which are extrapolated from a Gaussian smearing of 0.2 eV. Each energy had a search for lower electronic states. rev-vdW-DF2's also tested for a magnet, and the other methods have spin only where it found one. Free molecules and solids were relaxed in rev-vdW-DF2 too, in cells and meshes of their own, and each method has one cutoff for them and the slab. Atoms count as bonded within 1.22 times the sum of their covalent radii plus 0.1 Å, and hollows of different stacking aren't told apart. Wavenumbers are with the slab held still, so by the reduced mass the stretch of a bond to one of its atoms is too low, by up to about half where that atom is much the lighter.", "search": "The learned potential PET-MAD relaxed 112 starts, which were made by docking it at random sites. It then tried 96 changes to the lowest. Another learned potential relaxed 144 more starts. DFT relaxed 5 of the proposed structures.", "known_errors": ["Against 9 binding energies of H, O and small molecules on Ru, Rh and Ir, derived from measurements, the mean absolute error was 0.33 eV (29% of the mean size) in rev-vdW-DF2, 0.49 (43%) in r²SCAN+rVV10, 0.33 (29%) in optB88-vdW and 0.29 (25%) in RPBE. In rev-vdW-DF2, all of them were too strong. RPBE's error is mostly that of NH₃ and two alkanes, which it binds too weakly or not at all. In rev-vdW-DF2, 7 differences between them of over 0.2 eV (0.61 on average) were 25% off, and 100% had the right sign. So rev-vdW-DF2 missed our pass mark (0.2 eV and 25%, with differences under 50% off and 85% right in sign). Trends between faces are barely tested. No measured case had a halogen, a precursor or a large ligand, or was on Mo or a compound.", "In all 26 whole reactions that were checked against tabulated enthalpies (of metal halides, carbonyls and RuO₄), all four methods put the way from the gaseous precursor to the film too far uphill, by a mean 1.6 to 1.9 eV a molecule (47% to 57% of the mean size). Their spread doesn't show this error, and how it's shared among the steps is unknown.", "A random 75 early fragments were searched again, about three times as hard and from another seed. In rev-vdW-DF2 that found a state over 0.1 eV lower (3% of a mean formation energy) in 6 of them, by at most 0.8 eV. The larger ones among them had had about 50 to 65 starts on PET-MAD, where later ones have 112."], "first_starts_that_became_something_else_on_PET-MAD": {"Ru(CH3CHCCHCHCHCHCH)*": 2, "Ru([CH3][CH]1[C]2[CH][CH][CH]1[CH][CH]2)*": 2, "Ru(cyclo[C(CH)CH(CHCH3)CHCHCH])*": 1, "Ru(cyclo[CH(CCHCH3)CH(CH)CHCH])*": 1}, "formation_energy_eV": {"reaction": "Ru(solid) + 8 CH4(g) → Ru(cyclo[C(CHCH3)CHCHCHCHCH])* + 11.5 H2(g)", "rev-vdW-DF2": 5.76, "r²SCAN+rVV10": 6.45, "optB88-vdW": 5.82, "RPBE": 8.75, "range": "2.99 eV, 45% of their mean size (0.69 eV without RPBE)", "signs": "agree"}, "in_rev-vdW-DF2": {"bonded": "Ru to 5 Ru; C to 1 Ru (×5); C to 2 Ru", "bonds_to_the_slab_Å": {"Ru1–Ru(s)": [2.33, 2.35, 2.77, 2.84, 2.95], "C8–Ru(s)": [2.35], "C9–Ru(s)": [2.16], "C11–Ru(s)": [2.42, 2.47], "C13–Ru(s)": [2.29], "C15–Ru(s)": [2.19], "C17–Ru(s)": [2.25]}, "own_bonds_Å": {"Ru1–C6": 2.12, "C2–C6": 1.52, "C6–C8": 1.48, "C8–C9": 1.47, "C9–C11": 1.46, "C11–C13": 1.45, "C13–C15": 1.46, "C8–C17": 1.44, "C15–C17": 1.46}, "bader_charge_e": -0.48, "bader_charges_e": {"Ru1": 0.11, "C2": 0.01, "C6": -0.15, "C8": -0.07, "C9": -0.12, "C11": -0.13, "C13": -0.12, "C15": -0.11, "C17": -0.11}, "work_function_eV": {"clean": 5.2, "with_it": 4.0}, "d_band_centre_of_the_bonded_atoms_when_clean_eV": -1.38, "largest_move_of_a_slab_atom_Å": 0.17, "wavenumbers_cm-1": "65 82 90 131 139 169 192 219 239 269 317 356 401 430 471 512 524 553 620 701 753 762 806 833 848 853 891 939 949 968 1017 1050 1101 1118 1149 1239 1290 1303 1332 1350 1363 1374 1407 1433 1440 2895 2925 2962 2981 2992 3010 3033 3052 3073", "poses_and_their_eV_above_it_on_the_structures_mesh": [["Ru to 5 Ru; C to 1 Ru (×5); C to 2 Ru", 0.0], ["Ru to 4 Ru; C to 1 Ru (×6)", 0.02], ["Ru to 4 Ru; C to 1 Ru (×3); C to 2 Ru (×2)", 0.1], ["Ru to 4 Ru; C to 1 Ru (×3); C to 2 Ru (×2)", 0.15]], "structure_Å": "Ru1 0.00 0.00 1.41; C2 0.65 1.36 3.85; H3 0.37 2.28 3.31; H4 -0.27 0.91 4.24; H5 1.26 1.65 4.72; C6 1.40 0.37 2.96; H7 1.52 -0.62 3.43; C8 2.67 0.81 2.33; C9 2.98 2.23 2.16; H10 2.34 2.94 2.69; C11 4.35 2.65 1.96; H12 4.61 3.66 2.28; C13 5.43 1.68 1.88; H14 6.39 1.98 2.31; C15 5.11 0.26 1.90; H16 5.87 -0.39 2.35; C17 3.72 -0.15 2.12; H18 3.58 -1.16 2.51; Ru(s) 0.51 1.48 -0.30; Ru(s) 0.52 -1.54 -0.28; Ru(s) -2.03 1.34 0.09; Ru(s) -2.07 -1.41 0.07; Ru(s) 2.66 -0.04 0.14; Ru(s) 2.77 2.74 0.07; Ru(s) 5.44 2.65 -0.21; Ru(s) 5.36 -0.05 -0.25"}, "notes_on_the_results": {"doubts": ["It has a ring that lies on the slab, and holds its Ru by only one carbon, so it's well on the way to splitting."]}, "run_times": ["a search for a fragment's poses with the learned potential PET-MAD (74 atoms): 881 s on 16 vCPUs (AMD EPYC).", "relaxations with a learned potential, and not DFT (74 atoms): 28 s on one shared H100.", "rev-vdW-DF2 relaxation of a slab, 6 runs (56 to 74 atoms): 27 to 419 s each on 16 vCPUs (AMD EPYC, Intel Xeon).", "rev-vdW-DF2 single point on a slab, with a search for lower electronic states, 4 runs (56 to 74 atoms): 19 to 786 s each on 16 vCPUs (AMD EPYC, Intel Xeon).", "r²SCAN+rVV10 single point on a slab, with a search for lower electronic states, 2 runs (56 to 74 atoms): 107 to 155 s each on 16 vCPUs (AMD EPYC).", "optB88-vdW single point on a slab, with a search for lower electronic states, 2 runs (56 to 74 atoms): 68 to 112 s each on 16 vCPUs (AMD EPYC, Intel Xeon).", "RPBE single point on a slab, with a search for lower electronic states, 2 runs (56 to 74 atoms): 29 to 82 s each on 16 vCPUs (AMD EPYC, Intel Xeon).", "rev-vdW-DF2 force constants of an adsorbate by finite differences in the DFT code, 3 runs (74 atoms): 421 to 657 s each on 16 vCPUs (AMD EPYC, Intel Xeon)."]}